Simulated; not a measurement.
{"formula": "Y5Cr2C7", "space_group": "Cmmm", "property": "Bader charges", "method": {"name": "r²SCAN, with Bader's analysis of the density", "program": "our DFT code", "known_error": "In our tests on over 100 crystals, our DFT code's and VASP's mean charges of an element differed by 0.01 e in the median, and by about 0.3 e at most, in perchlorates, where our DFT code's match a calculation with all the electrons."}, "notes": ["Sites are numbered by element in the order of the structure's list, and are given only where an element's atoms differ by 0.05 e or more.", "A Bader charge is not an oxidation state: in a salt it's usually smaller, and in an alloy it also counts how the atoms share the space.", "Our own script averages the atoms' charges, and gives any maximum of the density on a bond between two like atoms of a non-metal or metalloid to those atoms.", "Electrons between the atoms, as in an electride, count as an atom's unless the density has a maximum there.", "The remaining notes are on the crystal's structure and ground state.", "r²SCAN puts the magnetic metals Cr, Fe and Co too low in energy beside many of their compounds, so one that has been made can seem unstable, most of all where that element is among its competing phases.", "r²SCAN can give a metal moments that are too large, or that the real one lacks, and can choose the wrong order."], "structure": {"cell": {"a": 7.823, "b": 14.47, "c": 3.492}, "sites": [["Y", "2a", 0, 0, 0], ["Y", "8q", 0.2047, 0.3685, 0.5], ["Cr", "4i", 0, 0.2094, 0], ["C", "2b", 0.5, 0, 0], ["C", "4e", 0.25, 0.25, 0], ["C", "4g", 0.3278, 0, 0], ["C", "4j", 0, 0.1298, 0.5]], "relaxed_in": "r²SCAN", "starting_structure": "a guess, made by putting other elements into a structure that a learned potential had relaxed, and scaling its cell"}, "values": {"mean_charges_e": {"Y": 1.71, "Cr": 0.94, "C": -1.49}, "charges_of_unlike_sites_e": {"Y1": 1.79, "Y2": 1.7, "C1": -1.04, "C2": -1.91, "C3": -0.94, "C4": -1.86}, "mean_basin_volumes_Å3": {"Y": 14.4, "Cr": 12.3, "C": 14.5}}, "ground_state": {"method": "r²SCAN", "program": "our DFT code", "energy_above_hull_meV_per_atom": 50, "magnetic_order": "antiferromagnetic"}, "run_times": {"this_property": ["Our DFT code, r²SCAN single point with Bader charges (28 atoms, 220 k-points, spin-polarised): 66 s on 16 vCPUs (AMD EPYC)."]}}